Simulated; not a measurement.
{"property": "core-level binding energies and their shifts (XPS)", "surface": "hydroxylated β-Ga₂O₃(010), with 5.8 terminal OH and 5.8 bridging OH per nm²", "species": "What this step leaves on the surface.", "step": "First ligand exchange, on hydroxylated β-Ga₂O₃(010), with 5.8 terminal OH and 5.8 bridging OH per nm²: Hf(NMe₂)₄ binds at O–H and loses NMe₂ as HNMe₂", "equation": "O–H* + Hf(NMe₂)₄ → O–Hf(NMe₂)₃* + HNMe₂", "notation": "A star marks what is bound to the surface. NMe₂ is dimethylamido.", "molecules": ["Hf(NMe₂)₄, tetrakis(dimethylamido)hafnium (TDMAH)", "HNMe₂, dimethylamine"], "structure_from": "r²SCAN+rVV10 in our DFT code relaxed it, after a search with a learned potential. In that functional the step's energy is -2.43 eV, where a negative one is downhill. That doesn't show that the step occurs, and the product may have lower forms.", "series": ["Core levels after a step on several surfaces: Hf(NMe₂)₄ binds at X–H and loses NMe₂ as HNMe₂, changing the surface", "Core levels after a step on hydroxylated β-Ga₂O₃(010), with 5.8 terminal OH and 5.8 bridging OH per nm²: M(NMe₂)₄ binds at O–H and loses NMe₂ as HNMe₂, changing the central atom M", "Core levels after a step on hydroxylated β-Ga₂O₃(010), with 5.8 terminal OH and 5.8 bridging OH per nm²: HfL₄ binds at O–H and loses L as HL, changing the ligand L"], "slab": "The slab was cut from the bulk crystal, with 6 planes, of which the lowest 2 are held. Water was split on it, at places that were sought with the learned potential PET-MAD and ranked in r²SCAN+rVV10. Its back has the same ending, which is held too. Here its cell has 88 O, 48 Ga, 49 H, Hf, 6 C and 3 N in all, on 1.37 nm², which makes 0.73 of the added species per nm². The clean face is metastable, as a rearranged form of a slab of 168 atoms lies about 0.9 eV lower in r²SCAN+rVV10.", "definition": "A binding energy is the energy that takes one electron out of that atom's core shell, with the other electrons relaxed and the nuclei held, as in the main line of an X-ray photoelectron spectrum (XPS). It counts from the clean face's vacuum level, with the substrate's own lines held where they are on the clean face, as spectra are aligned in practice. A measured spectrum counts from the sample's Fermi level, and so lies several eV lower, so it's the distances between the lines here, the substrate's included, that compare with one. A shift is this line less the other, so that a positive one is a higher binding energy. Its initial-state part is the change in the depth of the shell's Kohn–Sham level without a hole, and its final-state part is the rest, which is negative where the hole is better screened. Satellites, multiplets and vibrations are left out.", "method": "Plane-wave PAW DFT in VASP 6.6.1, in r²SCAN, HSE06 and PBEsol, all on that one structure, with a cutoff of 450 eV, real-space projectors, Gaussian smearing of 0.05 eV, the Γ point, and the Coulomb kernel cut off across the vacuum. The PAW files are O, Ga_d, H, Hf_sv_GW, C and N_GW. Each energy is the difference of two self-consistent total energies, with and without the hole (ΔSCF). The hole is spherical and has no spin, and the rest of the core is frozen. The runs have no spin. The electron leaves the slab. Our own classical correction turns the thin slab, with a hole in every cell, into a thick solid with one hole. It treats the hole as a charge in a layered dielectric (after Komsa and Pasquarello, Phys. Rev. Lett. 110, 095505, 2013), whose permittivity is the slab's own answer to a field in r²SCAN. With a hole the bands' fillings are held, with few or no empty bands, so VASP's warnings of too few bands and of their order are expected. The energy is minimised until a step gains under 3 meV, or for at most 16 steps (twice, if those still gain over 30), in PBEsol from the ground state's orbitals, and then in each other functional from the last one's. That aims at the state which grows out of the ground state, though where the hole pulls an empty level down, electrons can drift into it. Charges are Bader's, from critic2, and count the hole's own. They're only a rough guide to a shift, since a hole makes its atom's basin swell, and the border between two atoms of one element moves easily. So a species' gain of Bader electrons overstates what the hole draws from the slab, most of all where its atom is bonded to the surface. A bond here is a distance within about 0.4 Å of the sum of two covalent radii.", "scale": "The calculation gives only differences, so each functional is made to match one measured line of each element, which no shift depends on: Hf 4f7/2 at 14.2 eV from the Fermi level in hafnium (as given by the X-Ray Data Booklet), with HSE06 made to match r²SCAN on HfCl4 gas instead; N 1s at 405.52 eV in NH3 gas (as given by Jana and Herbert, 2023); C 1s at 290.84 eV in CH4 gas (as given by Wang and Chong, 2025); O 1s at 539.9 eV in H2O gas (as given by Ozaki et al., 2016); Ga 2p3/2 at 1116.4 eV from the Fermi level in gallium (as given by the X-Ray Data Booklet), with HSE06 made to match r²SCAN on GaMe3 gas instead. ", "known_errors": "Our lab check was on OH, water and small molecules on oxides, half of them on TiO₂. r²SCAN missed 14 measured shifts between two lines of one element in one sample by 0.30 eV on average, or 11% of their mean size (HSE06 by 0.31 eV and PBEsol by 0.29 eV), and by 1.1 at most, and had the right sign in 14 of the 14 of 0.2 eV or more. It missed 4 distances between lines of unlike elements by 0.34 eV on average, or 0.16% (HSE06 by 0.26 eV and PBEsol by 0.53 eV), and by 0.5 at most. That met our own marks. It had no case like this one, with such a species on this sort of substrate, so these values' errors may be larger. A transition metal's own line in a compound is less sure: r²SCAN missed 6 measured shifts of Ti, Cr, Fe and Co between gases by 0.45 eV on average, or 18% (HSE06 by 0.30 eV). The scale of Hf and Ga is set in a metallic crystal, and carries over to other materials less well. On such scales r²SCAN's binding energies of gases were off from measurements by -0.1 to +0.1 eV for Sn, -1.2 to -0.3 eV for Ti, -1.1 to -0.3 eV for Cr, +0.3 to +0.4 eV for Fe and +0.2 to +0.9 eV for Co (at most 0.3%), and no other element was tested. A distance between such a line and another element's has that error too, and shifts between like compounds should be surer. On the molecules by which we chose the PAW files, r²SCAN's shifts differed on average from those of all-electron PySCF, whose whole core relaxes, by 0.04 eV for Hf (2%; 3 molecules; 0.25 eV in the final-state part alone), 0.04 eV for N (1%; 8 molecules; 0.02 eV in the final-state part alone), 0.05 eV for C (1%; 10 molecules; 0.03 eV in the final-state part alone), 0.03 eV for O (2%; 8 molecules; 0.05 eV in the final-state part alone) and 0.04 eV for Ga (2%; 4 molecules; 0.29 eV in the final-state part alone). In tests on a few insulators and semiconductors, a line moved by 0.03 eV on average and 0.16 at most with the holes twice as far apart, at the same coverage (21 holes, in PBEsol); by 0.03 eV on average and 0.10 at most with a thicker slab (9 holes, in PBEsol); by 0.01 eV on average and 0.08 at most with a finer k-mesh (15 holes, in PBEsol); by 0.03 eV on average and 0.13 at most with a cutoff of 600 eV and exact projectors (9 holes, in r²SCAN). Between our thin slabs of one compound, the distance of the substrate's own lines from each other varies by up to about 0.4 eV (0.7 in SrTiO₃). No shift of a surface species from a free molecule was checked against measurements, and such a one also has the error of the face's vacuum level. The lines are for this coverage, and include the field of the species in the other cells. In three PBEsol tests outside metals, a quarter of the coverage moved a line by 0.14 to 0.37 eV, or 14 to 27% of the species' change to the vacuum level. A line also depends on its structure: bonds 0.02 Å shorter moved one molecule's Hf 4f by 0.22 eV.", "doubts_on_the_structure": ["Each line's atom is described by its bonds in the structure that was used."], "substrate": {"about": "Its own lines are of a hole on one atom near the clean slab's middle, which is only 6 Å under its outermost atoms, moved by their initial-state shifts to the mean of that element's atoms there.", "binding_energy_eV": {"Ga 2p3/2": {"r²SCAN": 1122.49, "HSE06": 1122.66, "PBEsol": 1122.23}, "O 1s": {"r²SCAN": 535.74, "HSE06": 535.76, "PBEsol": 535.77}}, "standard_deviation_of_those_atoms'_levels_in_r²SCAN_eV": {"Ga": 0.1, "O": 0.19}, "electronic_permittivity_in_the_slab's_middle_in_r²SCAN": 3.7, "change_of_the_vacuum_level_from_the_clean_face's_in_r²SCAN_eV": -0.01}, "lines": [{"line": "Hf 4f7/2", "atom": "Hf1", "which_is": "Hf in C6H18HfN3, bonded to 3 N, and to 4 O of the surface", "atoms_like_it_with_itself": 1, "bond_lengths_ang": {"N": [2.05, 2.09, 2.36], "surface O": [2.14, 2.16, 2.24, 2.62]}, "height_over_the_clean_face's_outermost_heavy_atom_ang": 0.2, "binding_energy_eV": {"r²SCAN": 20.49, "HSE06": 20.51, "PBEsol": 20.1}, "shifts": [{"from": "free Hf(NMe2)4's Hf bonded to 4 N", "eV": {"r²SCAN": 0.3, "HSE06": 0.32, "PBEsol": 0.18}, "initial-state_part_in_r²SCAN_eV": 1.12, "final-state_part_in_r²SCAN_eV": -0.82}], "in_r²SCAN": {"bader_charge_without_and_with_the_hole_e": [2.51, 2.55], "species'_gain_of_bader_electrons_with_the_hole": 0.33, "correction_for_the_hole's_images_already_included_eV": 2.7}}, {"line": "N 1s", "atom": "N2", "which_is": "N in C6H18HfN3, bonded to 2 C and Hf, and to Ga of the surface", "atoms_like_it_with_itself": 1, "bond_lengths_ang": {"C": [1.46, 1.47], "Hf": [2.36], "surface Ga": [2.04]}, "height_over_the_clean_face's_outermost_heavy_atom_ang": 0.3, "binding_energy_eV": {"r²SCAN": 402.68, "HSE06": 402.76, "PBEsol": 402.83}, "shifts": [{"from": "free Hf(NMe2)4's N bonded to 2 C and Hf", "eV": {"r²SCAN": -0.28, "HSE06": -0.24, "PBEsol": -0.3}, "initial-state_part_in_r²SCAN_eV": 0.78, "final-state_part_in_r²SCAN_eV": -1.06}], "in_r²SCAN": {"bader_charge_without_and_with_the_hole_e": [-1.27, -1.21], "species'_gain_of_bader_electrons_with_the_hole": 0.27, "correction_for_the_hole's_images_already_included_eV": 2.64}}, {"line": "C 1s", "atom": "C3", "which_is": "C in C6H18HfN3, bonded to 3 H and N", "atoms_like_it_with_itself": 6, "bond_lengths_ang": {"H": [1.09, 1.1, 1.1], "N": [1.44]}, "height_over_the_clean_face's_outermost_heavy_atom_ang": 3.1, "binding_energy_eV": {"r²SCAN": 290.06, "HSE06": 290.09, "PBEsol": 290.03}, "shifts": [{"from": "free Hf(NMe2)4's C bonded to 3 H and N (the mean of 8 such atoms, at 290.92 eV in r²SCAN, which lie from 290.85 to 290.98)", "eV": {"r²SCAN": -0.85, "HSE06": -0.85, "PBEsol": -0.86}, "initial-state_part_in_r²SCAN_eV": -0.04, "final-state_part_in_r²SCAN_eV": -0.81}], "in_r²SCAN": {"bader_charge_without_and_with_the_hole_e": [0.37, -0.76], "species'_gain_of_bader_electrons_with_the_hole": 0.15, "range_of_the_like_atoms'_initial-state_shifts_from_this_one_eV": [-0.23, 0.36], "correction_for_the_hole's_images_already_included_eV": 2.96}}, {"line": "N 1s", "atom": "N4", "which_is": "N in C6H18HfN3, bonded to 2 C and Hf", "atoms_like_it_with_itself": 2, "bond_lengths_ang": {"C": [1.44, 1.45], "Hf": [2.05]}, "height_over_the_clean_face's_outermost_heavy_atom_ang": 1.7, "binding_energy_eV": {"r²SCAN": 402.04, "HSE06": 402.1, "PBEsol": 402.21}, "shifts": [{"from": "free Hf(NMe2)4's N bonded to 2 C and Hf", "eV": {"r²SCAN": -0.92, "HSE06": -0.9, "PBEsol": -0.92}, "initial-state_part_in_r²SCAN_eV": -0.1, "final-state_part_in_r²SCAN_eV": -0.82}], "in_r²SCAN": {"bader_charge_without_and_with_the_hole_e": [-1.28, -1.2], "species'_gain_of_bader_electrons_with_the_hole": 0.17, "range_of_the_like_atoms'_initial-state_shifts_from_this_one_eV": [0.0, 0.24], "correction_for_the_hole's_images_already_included_eV": 2.8}}, {"line": "O 1s", "atom": "O5", "which_is": "surface O bonded to H and 2 Ga, and to Hf of the species", "atoms_like_it_with_itself": 1, "bond_lengths_ang": {"H": [0.99], "Ga": [1.91, 1.96], "species Hf": [2.62]}, "hydrogen_bonds": ["donated to O, 1.69 Å from the H"], "height_over_the_clean_face's_outermost_heavy_atom_ang": -1.8, "binding_energy_eV": {"r²SCAN": 537.29, "HSE06": 537.32, "PBEsol": 537.2}, "shifts": [{"from": "the substrate's own line", "eV": {"r²SCAN": 1.55, "HSE06": 1.56, "PBEsol": 1.43}, "initial-state_part_in_r²SCAN_eV": 1.07, "final-state_part_in_r²SCAN_eV": 0.48}], "in_r²SCAN": {"bader_charge_without_and_with_the_hole_e": [-1.32, -0.89], "correction_for_the_hole's_images_already_included_eV": 2.45}}, {"line": "Ga 2p3/2", "atom": "Ga6", "which_is": "surface Ga bonded to 5 O, and to N of the species", "atoms_like_it_with_itself": 1, "bond_lengths_ang": {"O": [1.92, 1.97, 1.99, 2.1, 2.13], "species N": [2.04]}, "height_over_the_clean_face's_outermost_heavy_atom_ang": -1.7, "binding_energy_eV": {"r²SCAN": 1122.07, "HSE06": 1122.26, "PBEsol": 1121.81}, "shifts": [{"from": "the substrate's own line", "eV": {"r²SCAN": -0.42, "HSE06": -0.41, "PBEsol": -0.41}, "initial-state_part_in_r²SCAN_eV": -0.29, "final-state_part_in_r²SCAN_eV": -0.13}], "in_r²SCAN": {"bader_charge_without_and_with_the_hole_e": [1.91, 2.25], "correction_for_the_hole's_images_already_included_eV": 2.5}}, {"line": "O 1s", "atom": "O7", "which_is": "surface O bonded to H and Ga, and to Hf of the species", "atoms_like_it_with_itself": 1, "bond_lengths_ang": {"H": [0.96], "Ga": [2.13], "species Hf": [2.24]}, "hydrogen_bonds": ["accepted from O, 1.63 Å from the H"], "height_over_the_clean_face's_outermost_heavy_atom_ang": -0.7, "binding_energy_eV": {"r²SCAN": 536.37, "HSE06": 536.36, "PBEsol": 536.35}, "shifts": [{"from": "the substrate's own line", "eV": {"r²SCAN": 0.63, "HSE06": 0.6, "PBEsol": 0.58}, "initial-state_part_in_r²SCAN_eV": -0.01, "final-state_part_in_r²SCAN_eV": 0.64}], "in_r²SCAN": {"bader_charge_without_and_with_the_hole_e": [-1.3, -0.83], "correction_for_the_hole's_images_already_included_eV": 2.57}}, {"line": "O 1s", "atom": "O8", "which_is": "surface O bonded to H and Ga, and to Hf of the species", "atoms_like_it_with_itself": 1, "bond_lengths_ang": {"H": [0.96], "Ga": [1.87], "species Hf": [2.14]}, "height_over_the_clean_face's_outermost_heavy_atom_ang": -0.3, "binding_energy_eV": {"r²SCAN": 537.15, "HSE06": 537.16, "PBEsol": 537.08}, "shifts": [{"from": "the substrate's own line", "eV": {"r²SCAN": 1.41, "HSE06": 1.41, "PBEsol": 1.31}, "initial-state_part_in_r²SCAN_eV": 0.54, "final-state_part_in_r²SCAN_eV": 0.87}], "in_r²SCAN": {"bader_charge_without_and_with_the_hole_e": [-1.29, -0.82], "correction_for_the_hole's_images_already_included_eV": 2.57}}, {"line": "O 1s", "atom": "O9", "which_is": "surface O bonded to 2 Ga, and to Hf of the species", "atoms_like_it_with_itself": 1, "bond_lengths_ang": {"Ga": [1.82, 1.97], "species Hf": [2.16]}, "height_over_the_clean_face's_outermost_heavy_atom_ang": -1.7, "binding_energy_eV": {"r²SCAN": 535.09, "HSE06": 535.09, "PBEsol": 535.14}, "shifts": [{"from": "the substrate's own line", "eV": {"r²SCAN": -0.65, "HSE06": -0.66, "PBEsol": -0.64}, "initial-state_part_in_r²SCAN_eV": -0.55, "final-state_part_in_r²SCAN_eV": -0.1}], "in_r²SCAN": {"bader_charge_without_and_with_the_hole_e": [-1.3, -0.79], "correction_for_the_hole's_images_already_included_eV": 2.49}}], "agreement_of_the_functionals": {"shifts_whose_sign_they_agree_on": 9, "shifts_whose_sign_they_disagree_on": 0, "their_mean_span": "0.06 eV, or 8% of the shifts' mean size"}, "clean_face's_top_atoms'_binding_energies_in_r²SCAN_eV": ["O bonded to H and Ga, 0.2 Å deep: 536.30", "O bonded to H and Ga, 0.6 Å deep: 536.90", "Ga bonded to 4 O, 1.6 Å deep: 1122.52", "O bonded to H and 2 Ga, 1.7 Å deep: 536.92", "Ga bonded to 5 O, 1.9 Å deep: 1122.60", "Ga bonded to 6 O, 3.2 Å deep: 1122.49", "O bonded to 3 Ga, 1.9 Å deep: 535.66", "O bonded to 4 Ga, 3.3 Å deep: 535.92", "Ga bonded to 4 O, 3.4 Å deep: 1122.70"], "structure": {"about": "In Å, with z along the outward normal. The atoms with lines are numbered, and the rest of the species and the slab's nearest atoms follow.", "cell_ang": [[11.595, 0.0, 0.0], [-2.913, 11.854, 0.0], [0.0, 0.0, 26.0]], "atoms": ["Hf1 0.00 0.00 0.00", "N2 -1.65 -1.69 0.06", "C3 -1.19 0.57 2.86", "N4 -1.08 0.94 1.47", "O5 1.71 0.20 -1.97", "Ga6 -1.17 -1.92 -1.91", "O7 0.69 -1.93 -0.88", "O8 0.60 1.99 -0.54", "O9 -1.08 0.05 -1.87", "C 2.81 -1.20 1.07", "N 1.67 -0.32 1.20", "C 2.02 0.70 2.19", "H 3.73 -0.62 0.85", "H 3.02 -1.76 2.00", "H 2.68 -1.93 0.27", "H 2.24 0.25 3.17", "H 1.21 1.42 2.31", "H 2.92 1.25 1.88", "C -1.48 -2.90 0.87", "C -2.95 -1.13 0.45", "H -0.59 -3.48 0.62", "H -2.32 -3.59 0.75", "H -1.41 -2.64 1.93", "H -3.10 -0.17 -0.02", "H -3.77 -1.80 0.17", "H -2.98 -0.99 1.53", "C -1.98 2.02 1.14", "H -0.53 -0.27 3.09", "H -0.92 1.40 3.53", "H -2.22 0.27 3.13", "H -1.95 2.25 0.07", "H -3.03 1.78 1.39", "H -1.73 2.95 1.68", "H 0.46 2.78 -0.01", "H 0.62 -2.51 -0.12", "H 2.65 0.12 -1.68", "H 1.52 -3.12 -1.63", "Ga -1.34 1.01 -3.40", "Ga 1.38 2.12 -2.23", "Ga 1.56 -0.98 -3.47", "O -1.40 -3.82 -2.06", "H -6.22 -1.39 0.12", "O 0.01 -1.89 -3.53", "H -4.66 -0.43 -1.35", "O -2.58 -1.99 -3.46", "O -5.79 -1.72 -0.68", "O -4.15 0.03 -2.06", "H -3.61 -3.88 -1.18", "H -1.95 4.38 -1.21", "O 1.66 -4.02 -2.03", "O 4.31 0.12 -1.98", "H -3.55 5.79 0.02", "O -1.41 4.01 -1.95", "O 2.88 2.14 -3.55", "O -2.68 5.94 -0.38", "O -5.52 5.73 -0.27", "H 4.90 0.60 -1.32"]}, "run_times": ["the ground state of a slab in VASP, in PBEsol and then r²SCAN and then HSE06, with its answer to a field (195 atoms): 6,032 s on 16 vCPUs (AMD EPYC).", "a core hole of a slab in VASP, in PBEsol and then r²SCAN and then HSE06, 9 runs (195 atoms): 2,662 to 5,556 s each on 16 vCPUs (AMD EPYC, Intel Xeon)."]}